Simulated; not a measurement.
{"property": "adsorption energy", "adsorbate": "EtSH", "adsorbate_name": "ethanethiol", "adsorbate_formula": "C2H6S", "surface": "bare Au(111)", "series": ["Adsorption of EtSH on the close-packed faces of bare metals, changing the metal"], "definition": "The energy of the slab with one adsorbate, less those of the relaxed clean slab and the free adsorbate, so that a negative one means binding. It has no zero-point, thermal or spin–orbit term.", "method": "Plane-wave PAW DFT, with a dipole correction and Gaussian smearing of 0.2 eV, extrapolated to none. r²SCAN+rVV10 relaxed the slabs at a cutoff of 570 eV with a shifted 2×2 mesh, and their energies are single points with a shifted 4×4 mesh. rev-vdW-DF2 and vdW-DF2 each relaxed the lowest structure and its references again, with no search of its own (so a looser form may be lower in it) and with the slab scaled to its own lattice, at 510 eV (570 for vdW-DF2). The free adsorbate is in a box, at Γ with 0.01 eV of smearing, relaxed from a conformer that the learned potential OrbMol chose. The DFT code's cutoffs are the middle of a smooth edge, and its single points have its search for lower electronic states. The slab's runs have no spin.", "slab": "The slab was cut from the bulk crystal, with 4 atomic layers. The lowest 2 are held at the bulk's places. Its cell has 64 Au, and one adsorbate on one side, which is 0.86 per nm².", "search": "The learned potential PET-MAD with D3 and another learned potential proposed poses from 240 starts and 48 further moves. DFT took a few steps in 10 trials, and went on to relax 4. The search was for the whole molecule, and didn't look for its reactions, whose products may lie much lower. Starts were put in contact, so a barrier may lie between the gas and a structure here.", "known_errors": "Against 16 measured energies of NH₃ and small organic molecules on Cu, Ag, Au and Pt, r²SCAN+rVV10 failed our check. It missed them by 0.22 eV on average (31% of their mean), always binding too strongly, and changes between like cases by 0.22 eV (42%). The other methods' errors in the energies were 11% in rev-vdW-DF2, 34% in vdW-DF2 and 55% in RPBE (4 cases). Against the RPA on its own structures, on Cu, Ru, Mo and TiN, r²SCAN+rVV10 bound molecules more strongly by 0.42 eV on average (44%, in 38 cases), and atoms and radicals by 0.45 eV (12%, in 17). rev-vdW-DF2 did so by 21% and 13%. In 70 random cases, two searches that were at least as thorough as this one differed by over 0.05 eV in five (by up to 1.2 eV, or about 50%), and in a sixth only one of them found a minimum with the molecule whole. So a lower structure is missed in a few per cent or more. In 25 cases, 1.3 to 2 times the area moved the energy by 0.02 eV on average (1%), and 0.19 at most. On ten metallic faces two more held layers moved CO's and O's energies by 0.06 eV on average (2%), and by 0.13 at most.", "notes": ["The slab lacks the real face's herringbone reconstruction."], "adsorption_energy_eV": {"r²SCAN+rVV10": -0.9, "rev-vdW-DF2": -0.78, "vdW-DF2": -0.58}, "agreement": "The 3 functionals agree on the sign. They span 0.32 eV, or 36% of r²SCAN+rVV10's value.", "log10_of_the_desorption_rate_per_s": {"about": "Only an estimate, which takes the binding energy for the barrier. Its prefactor of 1e16 per second is assumed, and could be off by two or three powers of ten. Each 0.1 eV of error in the energy is about another, and r²SCAN+rVV10 mostly binds too strongly, so the true rate is probably higher, and may lie outside the range. A reaction may come first.", "150 °C": {"r²SCAN+rVV10": 5, "range_over_the_functionals": [5, 9]}, "300 °C": {"r²SCAN+rVV10": 8, "range_over_the_functionals": [8, 11]}}, "in_r²SCAN+rVV10": {"geometry": {"about": "A bond here is a distance within 0.4 Å of the sum of two covalent radii, or 0.3 Å with H.", "binding": "Its S is bonded to 1 Au of the surface.", "bonds_to_the_surface": {"adsorbate S (which had bonds to 1 C and 1 H) to surface Au": {"ang": [2.55], "bond_index_ICOBI": [0.23]}}, "height_of_its_lowest_S_over_the_outermost_Au_ang": 2.62, "its_most_changed_bonds_free_and_adsorbed_ang": {"S–C": [[1.822, 1.833]]}, "angles_free_and_adsorbed_deg": {"at its bonded S": [[96.6], [97.5]]}, "largest_move_in_the_slab_but_for_H_ang": {"Au": 0.07}, "shortest_distance_to_its_periodic_images_ang": 7.42}, "parts_of_the_energy_eV": {"straining_the_slab": 0.04, "straining_the_adsorbate": 0.03, "joining_the_two_in_those_shapes": -0.97}, "rVV10's_term_within_the_whole_eV": -0.38, "bader_charges_e": {"net_on_the_adsorbate's_atoms": 0.22, "at_its_closest_bonds_before_and_after": {"adsorbate S (which had bonds to 1 C and 1 H)": [0.0, 0.09], "surface Au": [-0.03, 0.04]}}, "dipole_of_the_free_adsorbate_debye": 1.72, "work_function_clean_and_covered_eV": [5.26, 4.37], "d_band_centre_of_the_clean_site_from_the_fermi_level_eV": {"Au": -3.66}, "other_relaxed_structures": [{"binding": "Its S is bonded to 1 Au of the surface.", "closest_bonds": ["adsorbate S (which had bonds to 1 C and 1 H) to surface Au, 2.54 Å"], "energy_from_the_same_zero_eV": -0.87}], "structure": {"about": "In Å, from the slab's nearest atom, with z along the outward normal.", "cell_ang": [[11.597, 0.0, 0.0], [-5.799, 10.044, 0.0], [0.0, 0.0, 28.0]], "adsorbate": ["C -1.75 1.63 3.39", "C -1.56 0.14 3.20", "S 0.12 -0.18 2.54", "H -2.76 1.83 3.75", "H -1.04 2.03 4.12", "H -1.63 2.17 2.45", "H -1.64 -0.41 4.14", "H -2.28 -0.26 2.48", "H 0.05 -1.53 2.55"], "nearest_atoms_of_the_slab": ["Au 0.00 0.00 0.00", "Au -1.45 2.53 -0.10", "Au -2.94 -0.02 -0.10", "Au 1.48 -2.56 -0.10", "Au -1.47 -2.55 -0.09", "Au -4.35 2.50 -0.07", "Au 2.94 -0.02 -0.09", "Au -4.35 -2.53 -0.06", "Au -2.90 5.00 -0.06", "Au 1.47 2.53 -0.08"]}}, "as_the_other_functionals_relaxed_it": {"rev-vdW-DF2": {"lattice_longer_by_percent": 0.8, "bond_from_its_S_to_Au_ang": 2.58}, "vdW-DF2": {"lattice_longer_by_percent": 6.2, "bond_from_its_S_to_Au_ang": 2.8}}, "orbital_levels_from_the_vacuum_eV": {"about": "An empty level within 1.2 eV of the vacuum is left out.", "r²SCAN+rVV10": {"free_adsorbate": {"highest_filled": -5.78}}}, "runs_below": "They are those on the slab with its adsorbate, and any that ran out of memory. The references' had like inputs, and are left out with their warnings. The first steps were stopped after six on purpose, which the DFT code can call a failure.", "run_times": ["relaxations with a learned potential, and not DFT (73 atoms): 22 s on one shared H100.", "search for poses with the learned potential PET-MAD-S 1.6.0 and D3 (73 atoms): 581 s on 16 vCPUs (Intel Xeon).", "r²SCAN+rVV10 first steps from several poses in the DFT code, 3 runs (73 atoms): 717 to 2,328 s each on 8 vCPUs (AMD EPYC, Intel Xeon).", "r²SCAN+rVV10 relaxation, 4 runs (73 atoms): 91 to 788 s each on 8 vCPUs (AMD EPYC, Intel Xeon).", "r²SCAN+rVV10 single point, 4 runs (73 atoms): 378 to 1,218 s each on 16 vCPUs (AMD EPYC, Intel Xeon).", "rev-vdW-DF2 relaxation (73 atoms): 355 s on 8 vCPUs (AMD EPYC).", "rev-vdW-DF2 single point (73 atoms): 76 s on 16 vCPUs (AMD EPYC).", "vdW-DF2 relaxation (73 atoms): 914 s on 8 vCPUs (Intel Xeon).", "vdW-DF2 single point (73 atoms): 327 s on 16 vCPUs (Intel Xeon)."]}